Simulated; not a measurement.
{"formula": "Sc4Ni3C5", "space_group": "C2/m", "property": "orbital make-up of the electronic states", "method": {"name": "r²SCAN, with Löwdin's projections of the states", "program": "our DFT code", "known_error": "In our tests on 61 crystals, our DFT code and VASP agreed within 0.05 eV on a centre and 1 point on a share nine times in ten, but another choice of orbitals often changes a share by 10 to 60% of itself, and typically moves a centre by 0.1 eV, or by 0.3 for an early metal's d and 0.7 for a metal's p."}, "notes": ["Our DFT code projects the states on free atoms' orbitals, made orthogonal by Löwdin's method, and our own script averages over energy, so counts and shares are approximate.", "A shell's centre is the mean energy of the middle 80% of its filled states, over all its element's atoms, and its marks are the means around their 10% and 90% points. Its count includes its share of the bonds, so a formally empty shell has one too.", "Energies are from the Fermi level, and states are counted down to −12 eV, or −17 for Sc 3d and C 2p. A shell may have gaps between its marks, so its centre is a mean and needn't be a level. Weight in a distant band can pull a mark far out, and the centre too.", "Densities of states are of both spins, and are converged to about 5%, except beside narrow peaks and in dips. Those at the Fermi level are averaged over about 0.1 eV, so beside a steep edge they take in its tail.", "The rest of the states lies in shells that aren't named, such as most elements' outer s, or in no orbital, as between the atoms. Most metals' empty p shells aren't projected on, so their neighbours' counts and shares take in part of that weight.", "The d shell of Sc is wide enough to take in part of the neighbours' states, so its weight in the filled states and at the Fermi level can be too high."], "structure": {"cell": {"a": 10.807, "b": 3.515, "c": 8.903, "beta": 117.12}, "sites": [["Sc", "4i", 0.107, 0, 0.4159], ["Sc", "4i", 0.2586, 0, 0.8238], ["Ni", "2a", 0, 0, 0], ["Ni", "4i", 0.4465, 0, 0.167], ["C", "2b", 0, 0.5, 0], ["C", "4i", 0.2914, 0, 0.3803], ["C", "4i", 0.3941, 0, 0.3334]], "relaxed_in": "r²SCAN", "starting_structure": "a calculated one from the Alexandria database"}, "values": {"filled_shells": {"Sc 3d": {"electrons_per_atom": 1.8, "centre_eV": -2.62, "lower_mark_eV": -7.6, "upper_mark_eV": -0.2}, "Ni 3d": {"electrons_per_atom": 8.7, "centre_eV": -2.4, "lower_mark_eV": -4.6, "upper_mark_eV": -1.1}, "C 2p": {"electrons_per_atom": 3.4, "centre_eV": -5.01, "lower_mark_eV": -9.1, "upper_mark_eV": -1.5}}, "states_at_the_fermi_level_per_eV_per_atom": 0.37, "mean_states_per_eV_per_atom_in_ranges_from_the_fermi_level": {"−1.5 to 0 eV": 0.55, "−0.3 to 0 eV": 0.61, "0 to 0.3 eV": 0.3, "0 to 1.5 eV": 0.44}, "shares_at_the_fermi_level_percent": {"Sc 3d": 45, "Ni 3d": 27, "C 2p": 19, "the rest": 9}, "states_at_the_fermi_level_per_eV_per_atom_of_its_element": {"Sc 3d": 0.49, "Ni 3d": 0.4, "C 2p": 0.17}}, "ground_state": {"method": "r²SCAN", "program": "our DFT code", "energy_above_hull_meV_per_atom": 100, "magnetic_order": "none"}, "notes_on_the_results": {"notes": ["Within 1.5 eV of the Fermi level the density of states, per eV and atom and averaged over about 0.1 eV, is highest (1.22) at the lower end of that range. Within 1.5 eV of the Fermi level it is lowest (0.29) at +0.10 eV."]}, "run_times": {"this_property": ["Our DFT code, r²SCAN single point with density of states (12 atoms, 11×11×11 k-mesh, 20×20×20 k-mesh for the density of states): 2.3 min on 16 vCPUs (Intel Xeon)."]}}